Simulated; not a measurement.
{"formula": "Sr3O2(PO4)", "space_group": "Cmc2_1", "property": "relaxed structure and formation energy", "method": {"name": "r²SCAN", "program": "dft", "known_error": "On oxides and halides in our tests, it missed measured formation enthalpies by 0.07 eV per atom and volumes by 1% on average. Its competing phases and elements may have used any of our builds. Put on one zero, their energies agreed within 0.13 meV per atom in nine of ten, but about one magnetic run in fifty ended in another state."}, "notes": ["A learned potential took the relaxation's first steps, and DFT finished it. No distortion of lower symmetry was looked for, except any that an order of spins or orbitals brings, so the crystal may be unstable against one.", "The hull is built from a list of measured and predicted phases of these elements, in the same method. Most of those were relaxed by a learned potential and then loosely by DFT, which in a few left the potential's cell as it was.", "A label such as Sr1 counts that element's sites, in the structure's order.", "The formation energy is relative to fcc Sr (ferromagnetic in r²SCAN, unlike the real metal; the moments lower that metal by about 8 meV per Sr atom), black P (measured enthalpies usually start from red P or else from white P, which lies higher) and O₂ molecules.", "Our list of phases has no other structure of this formula, so none was compared.", "Its gap is called direct or indirect in the zone of the magnetic cell, which is twice as large as the crystal's primitive cell and folds its bands.", "Where the moments lie on non-metals, the gap in r²SCAN can be far narrower than a hybrid functional's.", "r²SCAN can choose the wrong magnetic order, or give one to a crystal that really has none."], "caution": "Some of these results are doubtful; see the notes after them.", "values": {"formation_energy_eV_per_atom": -2.867, "energy_above_hull_meV_per_atom": 101, "cohesive_energy_eV_per_atom": 5.45, "band_gap_eV": 1.52, "gap_is_direct": true, "least_direct_gap_eV": 1.52, "density_g_per_cm3": 4.03, "volume_Å3_per_atom": 16.06, "magnetic_order": "antiferromagnetic", "kind_of_order_is_decided_in_this_method": true, "net_moment_μB_per_formula_unit": 0.0, "dimensions_of_bonding": 3, "is_polar": true, "nearest_neighbours_Å": {"P–O": 1.55, "Sr–O": 2.36}, "neighbours": {"Sr1": "7 O at 2.45 to 2.80 Å", "Sr2": "7 O (6 at 2.36 to 2.74 and 1 at 3.11 Å)", "P": "4 O at 1.55 Å", "O1 and O3": "1 P at 1.55 Å and 3 Sr at 2.56 to 2.80 Å", "O2": "1 P at 1.55 Å and 4 Sr (2 at 2.74 and 2 at 3.11 Å)", "O4": "4 Sr at 2.36 to 2.46 Å"}, "shortest_distances_of_other_pairs_Å": {"Sr–P": 3.25, "Sr–Sr": 3.69}, "lowest_mixture_of_other_formulas": [{"formula": "Sr5(O2)(PO4)3", "space_group": "P6_3/m", "share_of_atoms": 0.733, "formation_energy_eV_per_atom": -2.965, "structure_is_from": "the Materials Project"}, {"formula": "SrO", "space_group": "Fm-3m", "share_of_atoms": 0.267, "formation_energy_eV_per_atom": -2.976, "structure_is_from": "the Materials Project"}], "energy_above_that_mixture_meV_per_atom": 101}, "structure": {"cell": {"a": 9.858, "b": 12.393, "c": 5.258}, "sites": [["Sr", "4a", 0, 0.1047, 0], ["Sr", "8b", 0.1942, 0.3881, 0.0348], ["P", "4a", 0, 0.3037, 0.5776], ["O", "4a", 0, 0.2958, 0.284], ["O", "4a", 0, 0.4223, 0.6714], ["O", "8b", 0.1276, 0.2471, 0.688], ["O", "8b", 0.1633, 0.0084, 0.2691]], "relaxed_in": "r²SCAN", "before_relaxation": {"source": "a calculated one from the Alexandria database", "space_group": "Cmc2_1", "cell": {"a": 9.931, "b": 12.539, "c": 5.349}, "sites": [["Sr", "4a", 0, 0.1031, 0], ["Sr", "8b", 0.1953, 0.3876, 0.0382], ["P", "4a", 0, 0.3035, 0.5852], ["O", "4a", 0, 0.2979, 0.2938], ["O", "4a", 0, 0.4208, 0.6843], ["O", "8b", 0.1276, 0.2462, 0.6937], ["O", "8b", 0.1636, 0.0107, 0.2697]]}}, "notes_on_the_results": {"notes": ["Through its 7 O, Sr1 shares edges with 8 Sr and 1 P, and corners with 2 Sr and 1 P. Through its 7 O, Sr2 shares a face with 1 Sr, edges with 5 Sr and 1 P, and corners with 5 Sr and 3 P. Through its 4 O, P shares edges with 3 Sr, and corners with 7 Sr.", "In its magnetic order, a distortion strains the crystal by up to 0.4% and shifts atoms by up to 0.08 Å, which is averaged out in the structure that is given."]}, "run_times": {"relaxation_and_ground_state": ["The learned potential PET-MAD, first guess at the structure, which DFT may not use (20 atoms): 18 s on 4 vCPUs (AMD EPYC).", "r²SCAN single point, 4 runs (20 atoms): from 13 s (54 k-points, light settings) to 31 s (64 k-points, spin-polarised, light settings) on 4 vCPUs (AMD EPYC), summing to 96 s.", "r²SCAN single point, 22 runs (spin-polarised): from 11 s (20 atoms, 54 k-points, light settings) to 40 s (40 atoms, 4×4×4 k-mesh) on 16 vCPUs (AMD EPYC), summing to 7.3 min.", "r²SCAN relaxation, 4 runs (spin-polarised): from 19 s (20 atoms, 54 k-points, 5 steps) to 1.8 min (40 atoms, 3×3×3 k-mesh, 8 steps) on 16 vCPUs, summing to 3.6 min.", "r²SCAN single point with band energies, 2 runs (40 atoms, 4×4×4 k-mesh, spin-polarised): 63 s (bands at 17 k-points) and 1.7 min (bands at 51 k-points) on 16 vCPUs (AMD EPYC).", "Together these used 3.8 vCPU-hours."]}}